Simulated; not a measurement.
{"formula": "Sr3Al2As4", "space_group": "C2/c", "property": "point defect", "of": {"defect": "As on Al's site"}, "method": {"name": "DD-RSH-CAM supercell at one k-point, with the atoms held where r²SCAN+rVV10 left them after a search in PBEsol, and corrected for its size", "program": "VASP 6.6.1, with our DFT code for the band gap and the permittivities, and pydefect 0.10.1 for the correction", "known_error": "This sort of defect wasn't checked systematically, but donors' levels deeper than 0.1 eV were 0.4 eV from measured ones on average, and anion vacancies' 0.2 eV."}, "notes": ["Charges from +2 to −2 were calculated, in a supercell of 54 atoms whose images lie 10.4 Å apart. There, at one mean-value k-point, away from Γ, VASP relaxed 19 defect structures with PBEsol, and then, with r²SCAN+rVV10, the best at each charge that the defect held. A relaxation stops, often at its first step in the second functional, once it is predicted to gain under 4 meV more in the first or 8 meV in the second, and that gain is counted. One that runs out of steps may have up to 50 meV left. The size correction (after Kumagai and Oba) uses a static permittivity of 13.6 to 17.4 by axis.", "Only the nearest neighbours are listed, so longer bonds may be left out.", "The remaining notes are on the crystal's structure and ground state.", "The gap in r²SCAN+rVV10 is typically 20 to 30% too narrow, by our tests."], "caution": "Some of these results are doubtful; see the notes after them.", "values": {"host_band_gap_eV": 1.91, "stable_charges": [2, 1, 0, -2], "further_charges_may_be_stable": true, "transition_levels": [{"charges": "+2/+1", "above_valence_band_eV": 0.34, "below_conduction_band_eV": 1.57}, {"charges": "+1/0", "above_valence_band_eV": 0.51, "below_conduction_band_eV": 1.4}, {"charges": "0/-2", "above_valence_band_eV": 1.43, "below_conduction_band_eV": 0.48}]}, "structure": {"cell": {"a": 13.5, "b": 10.442, "c": 6.806, "beta": 90.48}, "sites": [["Sr", "4e", 0, 0.0982, 0.25], ["Sr", "8f", 0.1221, 0.3704, 0.5381], ["Al", "8f", 0.205, 0.1234, 0.9189], ["As", "8f", 0.116, 0.3245, 0.0245], ["As", "8f", 0.159, 0.0822, 0.5741]], "relaxed_in": "r²SCAN+rVV10", "starting_structure": "a calculated one from the Materials Project"}, "ground_state": {"method": "r²SCAN+rVV10", "program": "our DFT code", "energy_above_hull_meV_per_atom": 0, "magnetic_order": "none"}, "notes_on_the_results": {"notes": ["VASP then ran DD-RSH-CAM on five of the defect's structures and on the perfect cell, with the atoms held. Those are the states that were stable in r²SCAN or might become so, and the hybrid hasn't tested any other charge. The valence-band top is the perfect cell's highest level, moved by r²SCAN's step from its k-point to the true top, and the gap of 1.9 eV is DD-RSH-CAM's by our DFT code. DD-RSH-CAM's share of exact exchange falls from 100% at short range to 12% at long range, which is the inverse of the crystal's electronic permittivity, and is half way between at 0.4 Å.", "As the Fermi level rises through the gap, the defect's charge goes from +2 to +1, then 0, then −2. (+2/+1) lies 0.34 eV above the valence-band top and 1.57 eV below the conduction-band bottom. (+1/0) lies 0.51 eV above the valence-band top and 1.40 eV below the conduction-band bottom. (0/−2) lies 1.43 eV above the valence-band top and 0.48 eV below the conduction-band bottom. It takes more than one electron at once, but there the charge −1 lies 0.02 eV higher, so near that a negative U isn't shown.", "Counting from the valence-band top, the study from r²SCAN+rVV10's energies, in HSE06's gap of 1.8 eV, has (+2/+1) at 0.12 eV; (+1/0) at 0.35 eV; (0/−1) at 1.29 eV; (−1/−2) at 1.30 eV. That puts (+2/+1) 1.66 eV, (+1/0) 1.43 eV, (0/−1) 0.49 eV and (−1/−2) 0.48 eV below HSE06's conduction-band bottom.", "At a charge of +2, it has 4 As at 2.45 to 2.48 Å, where Al had 4 As at 2.46 to 2.53 Å. At a charge of +1, with one unpaired electron and 66% of the atoms' spin on four As, it has 4 As at 2.49 to 2.61 Å, where Al had 4 As at 2.46 to 2.53 Å. At a charge of 0, it has 4 As at 2.51 to 2.77 Å, where Al had 4 As at 2.46 to 2.53 Å. At a charge of −2, it has 3 As at 2.49 to 2.81 Å and 1 Sr at 3.00 Å, where Al had 4 As at 2.46 to 2.53 Å (of which 1 As is now 3.57 Å away), and lies 0.6 Å off the site.", "The charge +1 is stable by only 0.08 eV, which is within this method's error, so it may not be stable at all."]}, "run_times": {"this_property": ["Our DFT code, r²SCAN DFPT permittivity and Born charges with their ground state (18 atoms, 50 k-points, further k-points of its own for the field's response): 3.0 min on 16 vCPUs (AMD EPYC).", "Our DFT code, RPA@r²SCAN dielectric matrix at one q-point with its ground state (18 atoms, 2 k-points, 2,001 empty bands, 150 eV screening cutoff): 91 s on 16 vCPUs (AMD EPYC).", "Our DFT code, DD-RSH-CAM single point (18 atoms, 36 k-points): 2.4 min on 32 vCPUs (AMD EPYC).", "Our DFT code, DD-RSH-CAM's screened stand-in single point with band energies (18 atoms, 36 k-points, bands at 2 k-points): 3.1 min on 32 vCPUs (AMD EPYC).", "Our DFT code, r²SCAN single point (18 atoms, 24 k-points): 7 s on 4 vCPUs (AMD EPYC).", "Our DFT code, r²SCAN single point (18 atoms, 90 k-points): 14 s on 16 vCPUs (AMD EPYC).", "Our DFT code, r²SCAN single point with band energies (18 atoms, 24 k-points, bands at 64 k-points): 16 s on 16 vCPUs (AMD EPYC).", "Our DFT code, r²SCAN single point with band energies, 2 runs (18 atoms): 12 s (24 k-points, bands at 5 k-points) and 27 s (50 k-points, bands at 4 k-points) on 4 vCPUs (AMD EPYC).", "Our DFT code, HSE06 single point with band energies (18 atoms, 36 k-points, bands at 1 k-point): 2.2 min on 32 vCPUs (AMD EPYC).", "Our DFT code, r²SCAN DFPT Γ-point phonons, permittivity and Born charges with their ground state (18 atoms, 30 k-points, further k-points of its own for the field's response): 7.4 min on 16 vCPUs (Intel Xeon).", "pydefect, finite-size charge corrections, 22 runs: 2 to 3 s each on 4 vCPUs (AMD EPYC), summing to 48 s.", "Its runs, timed or not, include those on the perfect crystal, and the semilocal search for the defect's structures."]}}